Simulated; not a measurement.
{"formula": "CaCdPb", "space_group": "P-62m", "property": "electric field gradients and quadrupole couplings", "method": {"name": "r²SCAN", "program": "dft", "known_error": "In our tests on 74 crystals, 83 quadrupole couplings of various elements lay typically 10% from the measured ones, and within 25% four times in five, though small ones can be far off."}, "notes": ["The gradients are for atoms at rest. Vzz is the tensor's principal value of largest size. A coupling is the size of eQVzz/h, for the isotope's tabulated quadrupole moment Q (Stone, IAEA, INDC(NDS)-0833, 2021). A site's number counts its element's sites in the structure's order.", "Spin–orbit coupling is left out, which can move the gradients at and beside Pb. In our tests it moved some heavy elements' by next to nothing, and Bi's in Bi₂Se₃ by over half.", "We haven't compared a gradient at Pb1 and Pb2 with measurement, so the known error doesn't cover it.", "The remaining notes are on the crystal's structure and ground state.", "A real form can lie above another if it is made at high pressure or temperature. DFT can also misrank two forms, as r²SCAN puts rutile above anatase, and hcp Co above bcc."], "caution": "Some of these results are doubtful; see the notes after them.", "values": {"sites": {"Ca": {"Vzz_1e21_V_per_m2": 1.52, "asymmetry": 0.62, "Vzz_axis": "at right angles to c (towards a neighbouring Pb)", "isotope": "43Ca", "quadrupole_coupling_size_MHz": 1.5, "highest_NQR_line_MHz": 0.309}, "Cd": {"Vzz_1e21_V_per_m2": -2.85, "asymmetry": 0.39}, "Pb1": {"Vzz_1e21_V_per_m2": 22.9, "asymmetry": 0.0}, "Pb2": {"Vzz_1e21_V_per_m2": -42.4, "asymmetry": 0.0}}}, "structure": {"cell": {"a": 7.795, "c": 4.746}, "sites": [["Ca", "3f", 0.4253, 0, 0], ["Cd", "3g", 0.7493, 0, 0.5], ["Pb", "1a", 0, 0, 0], ["Pb", "2d", "1/3", "2/3", 0.5]], "relaxed_in": "r²SCAN", "starting_structure": "a calculated one from the Materials Project"}, "ground_state": {"method": "r²SCAN", "program": "dft", "energy_above_hull_meV_per_atom": 8, "magnetic_order": "none"}, "notes_on_the_results": {"notes": ["At Cd, Pb1 and Pb2, a coarser mesh of k-points may change the gradient by up to a quarter, or by 0.04 × 10²¹ V/m² where it is small.", "The remaining notes are on the crystal's structure and ground state.", "The crystal lies 8 meV per atom above another structure of this formula, one from our own calculations in space group P6_3mc."]}, "run_times": {"this_property": ["r²SCAN single point with electric field gradients (9 atoms, 2,057 k-points): 23 s on 16 vCPUs (AMD EPYC).", "r²SCAN single point with electric field gradients (9 atoms, 896 k-points): 59 s on 4 vCPUs (AMD EPYC).", "Together these used 10 vCPU-minutes."]}}